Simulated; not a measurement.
{"material": "A free film of polar orthorhombic (Pca2₁) HfO2 with (100) faces, 12 layers of cations thick, at its crystal's own lattice, bare", "series": ["A free film of polar orthorhombic (Pca2₁) HfO2 with (100) faces, at its crystal's own lattice, bare. What changes is the thickness.", "A free film of HfO2 with faces that come from the fluorite cube's {100}, 12 layers of cations thick, at its crystal's own lattice, bare. What changes is the phase and its face.", "A free film of a compound in the phase polar orthorhombic (Pca2₁) with (100) faces, 12 layers of cations thick, at its crystal's own lattice, bare. What changes is the compound."], "method": "Plane-wave PAW DFT in VASP 6.6.1, with static nuclei and a 600 eV cutoff, on a neutral periodic film of Hf24O48 with 14 Å of vacuum and a dipole correction. It was cut from the crystal's r²SCAN+rVV10 structure (indexed on a cell of 5.225, 5.015 and 5.038 Å at 90.0°, 90.0° and 90.0°), with a face of 5.015 × 5.038 Å at 90.0°. Energies are on a 2×2 k-mesh that is shifted off Γ. Levels are on a 2×2 one with Γ, which can miss a band's edge, and so are HSE06's energies, as differences from r²SCAN+rVV10's. One-shot HSE06 is HSE06's energy and levels on r²SCAN+rVV10's orbitals, without self-consistency. There is no vibrational energy, substrate or electrode. The learned potential PET-MAD, with an electrostatic term of ours, relaxed 157 arrangements of a face on 1 cut between the layers of cations, with the inside held, and then 10 whole films. It also relaxed 19 starts made from the forms that like films take at another thickness or strain, in a smaller cell or in a like compound. With steps from PET-MAD, r²SCAN+rVV10 relaxed 1 structure. No larger cell was searched, and no other phase unless this film or a like one fell into it. Every atom was free, with no symmetry. The other functionals' values are single points on that structure and on its crystal's. By our own marks, a film keeps its phase if at most a twentieth of its middle layers' bonds break, as few are new, and as vectors they lie within 0.35 Å of the crystal's on average. A bond that moves by over 1.2 Å counts as broken.", "known_errors": ["r²SCAN+rVV10's bare surface energies, as means over Wulff shapes, against 17 measured on oxides, nearly all by calorimetry on powders: 28% off on average (our mark is 25%), and 7 are too large in size; the changes between them are 79% off (mark 50%), and 37 of 49 go the right way. This missed our marks. The measurements disagree too: monoclinic ZrO2 has 3.45 J/m² by its heat of solution (Radha et al., 2009), and 1.93 by that of adsorbing water (Drazin and Castro, 2015).", "r²SCAN+rVV10's shifts of the outer atoms, against 18 from diffraction on TiO2, Al2O3, MgO and ZnO: 64% off on average (our mark is 40%), and 12 are too large in size; 16 of 18 have the right sign. This missed our marks.", "The crystals' ionisation energies in HSE06, one-shot or self-consistent, against 9 from photoemission on oxides and GaN: 7% off on average (our mark is 10%), and 3 are too large in size; the changes between them are 71% off (mark 50%), and 24 of 27 go the right way. This missed our marks.", "A search with twice the effort, from another seed, found a lower form, by over 0.02 J/m², in 0 of 40 bare films that keep their phase. The largest gain was 0.00 J/m², or 0% of their mean surface energy.", "The records give the forms so found, but a film with no such start may have missed as much.", "In PBEsol, Quantum ESPRESSO's energies for each area differ from VASP's by 1.1% on average, in 82 of our bare films.", "On average over the 348 of our bare HfO2 films that had both, one-shot HSE06 differs from self-consistent HSE06 by 0.3% in the energy for each area, +0.05 eV (+0.6%) in the ionisation energy and +0.13 eV (+2.5%) in the gap.", "Another code, our DFT code, with its own PAW files, puts the polar, antipolar and tetragonal crystals' r²SCAN+rVV10 energies over the monoclinic's within 2.1 meV per cation of VASP's, and within 3.5%."], "thickness_at_the_crystal's_density_nm": 3.13, "r²SCAN+rVV10_phase": "Of the 70 bonds that its middle has as cut, it has broken 0, and it has made 0 new. As vectors they lie 0.01 Å from the crystal's. The coordination there is 6.8. So it keeps its phase.", "energies": {"about": "The film's energy over that of its crystal, for the area of its two faces, so it's their mean.", "surface_energy_J_per_m2": {"r²SCAN+rVV10": 1.993, "r²SCAN": 1.707, "PBEsol": 1.638, "LDA": 1.918, "one-shot HSE06": 1.537, "spread_as_percent_of_the_main_value": 23}, "the_compound's_usual_phase": "monoclinic (P2₁/c)", "the_film's_energy_over_that_phase's_crystal_meV_per_cation": {"r²SCAN+rVV10": 306.7, "r²SCAN": 285.9, "PBEsol": 275.2, "LDA": 300.6, "one-shot HSE06": 273.8}, "its_own_crystal's_part_of_that_meV_per_cation": {"r²SCAN+rVV10": 44.8, "r²SCAN": 61.7, "PBEsol": 60.0, "LDA": 48.6, "one-shot HSE06": 71.9}}, "r²SCAN+rVV10_stress": {"about": "The film's stress beyond its crystal's, as the mean of its two faces. It's positive where a face would shrink, and x is along the cell's first axis.", "surface_stress_N_per_m": {"xx": 1.47, "yy": 1.21, "xy": -5.83}}, "r²SCAN+rVV10_polarisation": {"cations'_mean_shift_against_the_anions_along_x_y_and_the_normal_A": {"in_the_crystal": [0.0, -0.287, 0.0], "in_the_film's_middle": [0.001, -0.284, 0.0]}, "about_that_shift": "The film's is the crystal's, plus the mean change in each middle cation's offset from the centre of the 8 anions that are its nearest in the unstrained crystal.", "that_shift_in_the_middle_along_the_crystal's_as_percent_of_it": 99}, "levels_eV": {"the_top's_vacuum_over_the_bottom's": {"r²SCAN+rVV10": 0.0, "r²SCAN": 0.0, "PBEsol": 0.0, "LDA": 0.0}, "about_the_edges": "Against the vacuum beside each face. The film's own edges are its last filled and first empty levels, wherever in the film they lie. The crystal's edges are those of the bulk, placed by the mean potential at the middle layers' cations, so they leave out surface states and confinement.", "the_film's_own_edges": {"r²SCAN+rVV10": {"top": {"ionisation_energy": 7.67, "electron_affinity": 3.38}, "bottom": {"ionisation_energy": 7.67, "electron_affinity": 3.38}, "gap": 4.29}, "one-shot HSE06": {"top": {"ionisation_energy": 8.44, "electron_affinity": 2.91}, "bottom": {"ionisation_energy": 8.44, "electron_affinity": 2.91}, "gap": 5.54}}, "the_crystal's_edges": {"r²SCAN+rVV10": {"top": {"ionisation_energy": 8.04, "electron_affinity": 3.05}, "bottom": {"ionisation_energy": 8.04, "electron_affinity": 3.05}, "gap": 4.99}, "one-shot HSE06": {"top": {"ionisation_energy": 8.79, "electron_affinity": 2.55}, "bottom": {"ionisation_energy": 8.8, "electron_affinity": 2.55}, "gap": 6.24}}}, "r²SCAN+rVV10_structure": {"about": "Coordinations are Hoppe's effective ones, with their weighted bond lengths. An anion's charge is Bader's, with its hydrogens'. A face's anions are those down to 1.2 Å under its outer layer of cations.", "space_group_within_0.05_A": "Pc", "its_cut_leaves_two_like_faces": true, "the_crystal": {"coordination": 6.8, "bond_A": 2.131, "bader_charge_e": 2.66, "anions": ["4 O on 3 cations at 2.10 Å, -1.32 e", "4 O on 4 cations at 2.17 Å, -1.34 e"]}, "layers_of_cations_from_the_top": {"coordination": [4.9, 6.3, 6.7, 6.8, 6.8, 6.8, 6.8, 6.8, 6.8, 6.7, 6.3, 4.9], "bond_A": [2.047, 2.111, 2.125, 2.129, 2.13, 2.13, 2.13, 2.13, 2.129, 2.125, 2.111, 2.047], "bader_charge_e": [2.58, 2.65, 2.66, 2.66, 2.66, 2.66, 2.66, 2.66, 2.66, 2.66, 2.65, 2.58]}, "spacings_between_them_A": [2.647, 2.632, 2.62, 2.616, 2.615, 2.615, 2.615, 2.616, 2.62, 2.632, 2.647], "their_changes_from_the_crystal's_percent": [1.3, 0.8, 0.3, 0.1, 0.1, 0.1, 0.1, 0.1, 0.3, 0.8, 1.3], "each_face's_anions_and_any_foreign_ones_inside": {"top": ["2 O on 2 cations at 2.01 Å, -1.27 e", "1 O on 3 cations at 2.07 Å, -1.30 e", "1 O on 4 cations at 2.22 Å, -1.34 e"], "bottom": ["2 O on 2 cations at 2.01 Å, -1.27 e", "1 O on 3 cations at 2.07 Å, -1.30 e", "1 O on 4 cations at 2.22 Å, -1.34 e"]}, "cell_A": [[5.015, 0.0, 0.0], [0.0, 5.038, 0.0], [0.0, 0.0, 44.9]], "fractional_positions": {"O": "0.4950 0.9908 0.8445; 0.0067 0.5262 0.8400; 0.9552 0.0681 0.8042; 0.4794 0.4960 0.7987; 0.4747 0.9992 0.7869; 0.9484 0.5848 0.7793; 0.0636 0.0986 0.7460; 0.5332 0.5003 0.7371; 0.5371 0.0019 0.7300; 0.0657 0.6047 0.7198; 0.9324 0.1083 0.6881; 0.4636 0.5018 0.6774; 0.4617 0.0022 0.6724; 0.9314 0.6113 0.6611; 0.0722 0.1126 0.6301; 0.5403 0.5018 0.6186; 0.5413 0.0020 0.6145; 0.0725 0.6138 0.6027; 0.9291 0.1144 0.5720; 0.4610 0.5017 0.5601; 0.4606 0.0018 0.5564; 0.9290 0.6148 0.5444; 0.0735 0.1148 0.5138; 0.5418 0.5017 0.5018; 0.5418 0.0017 0.4982; 0.0736 0.6147 0.4862; 0.9291 0.1147 0.4556; 0.4608 0.5017 0.4436; 0.4611 0.0016 0.4399; 0.9292 0.6143 0.4280; 0.0728 0.1137 0.3973; 0.5416 0.5018 0.3855; 0.5406 0.0017 0.3814; 0.0725 0.6124 0.3699; 0.9317 0.1110 0.3389; 0.4620 0.5019 0.3276; 0.4640 0.0014 0.3226; 0.9327 0.6079 0.3119; 0.0661 0.1042 0.2802; 0.5375 0.5015 0.2700; 0.5336 0.9998 0.2629; 0.0640 0.5980 0.2540; 0.9488 0.0840 0.2207; 0.4751 0.4985 0.2131; 0.4797 0.9953 0.2013; 0.9556 0.5673 0.1958; 0.0067 0.0253 0.1600; 0.4952 0.4900 0.1555", "Hf": "0.2589 0.2444 0.8236; 0.7416 0.7589 0.8196; 0.7377 0.2498 0.7661; 0.2628 0.7539 0.7591; 0.2673 0.2504 0.7077; 0.7343 0.7529 0.7003; 0.7341 0.2513 0.6494; 0.2683 0.7521 0.6419; 0.2687 0.2515 0.5912; 0.7335 0.7519 0.5836; 0.7336 0.2516 0.5329; 0.2689 0.7517 0.5253; 0.2690 0.2517 0.4747; 0.7336 0.7516 0.4671; 0.7337 0.2517 0.4164; 0.2689 0.7514 0.4088; 0.2685 0.2519 0.3581; 0.7343 0.7510 0.3506; 0.7347 0.2525 0.2997; 0.2677 0.7499 0.2923; 0.2630 0.2533 0.2409; 0.7380 0.7491 0.2339; 0.7418 0.2582 0.1804; 0.2591 0.7437 0.1764"}}, "run_times": ["a crystal's r²SCAN+rVV10 relaxation in VASP, with steps from PET-MAD (12 atoms): 430 s on 8 vCPUs (AMD EPYC).", "a search of the faces with the learned potential PET-MAD, 2 runs (72 atoms): 163 to 346 s each on 16 vCPUs (AMD EPYC).", "a film's r²SCAN+rVV10 relaxation in VASP, with steps from PET-MAD (72 atoms): 1,282 s on 32 vCPUs (AMD EPYC).", "relaxations with the learned potential PET-MAD, 2 runs (72 atoms): 72 to 82 s each on 8 vCPUs (AMD EPYC).", "a film's single points in VASP, in r²SCAN+rVV10, r²SCAN, PBEsol and the LDA, with Bader's charges by critic2 (72 atoms): 1,005 s on 32 vCPUs (Intel Xeon).", "a film's one-shot HSE06 single point in VASP, after one in r²SCAN+rVV10 (72 atoms): 1,706 s on 16 vCPUs (AMD EPYC).", "a crystal's single points in VASP, in r²SCAN+rVV10, r²SCAN, PBEsol and the LDA, with Bader's charges by critic2, 2 runs (12 atoms): 174 to 257 s each on 8 vCPUs (AMD EPYC).", "a crystal's one-shot HSE06 single point in VASP, after one in r²SCAN+rVV10, 3 runs (12 atoms): 95 to 135 s each on 8 vCPUs (AMD EPYC).", "a crystal's r²SCAN+rVV10 relaxation in VASP, with steps from PET-MAD (12 atoms): 473 s on 16 vCPUs (AMD EPYC).", "a crystal's single points in VASP, in r²SCAN+rVV10, r²SCAN, PBEsol and the LDA, with Bader's charges by critic2 (12 atoms): 176 s on 16 vCPUs (AMD EPYC)."]}